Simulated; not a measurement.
{"formula": "NaMnCl3", "space_group": "R-3", "property": "magnetic ground state among collinear orders", "method": {"name": "r²SCAN+U (U = 1.7 eV on Mn)", "program": "dft", "known_error": "On oxides and halides with a U in our tests, it told rightly whether a magnet has a net moment or is an antiferromagnet in 158 of 184, missed measured ordered moments by 0.3 μB on average, and gave an order to 10 of 11 that really have none. Its competing phases and elements may have used one too. Put on one zero, their energies agreed within 0.13 meV per atom in nine of ten, but about one magnetic run in fifty ended in another state."}, "notes": ["The moments are spins alone, and a site's is that within a sphere whose radius is about 0.4 of its atom's shortest bond.", "In our tests on five chlorides and bromides, the gap in r²SCAN with a U was up to 1.5 eV too narrow."], "caution": "Some of these results are doubtful; see the notes after them.", "values": {"magnetic_order": "antiferromagnetic", "kind_of_order_is_decided_in_this_method": false, "net_moment_μB_per_formula_unit": 0.0, "site_moments_μB": {"Mn": [4.5, -4.5], "Cl": [0.05, -0.05]}, "list_of_orders": [{"order": "the ground state's order (spins opposed in none of the Mn–Mn pairs at 3.82 Å and all at 5.93 Å)", "energy_meV_per_magnetic_atom": -0.4}, {"order": "parallel spins", "energy_meV_per_magnetic_atom": 0}, {"order": "spins opposed in 1/3 of the Mn–Mn pairs at 3.82 Å and none at 5.93 Å", "energy_meV_per_magnetic_atom": 1.0}, {"order": "spins opposed in 1/3 of the Mn–Mn pairs at 3.82 Å and all at 5.93 Å", "energy_meV_per_magnetic_atom": 1.0}, {"order": "spins opposed in all of the Mn–Mn pairs at 3.82 Å and all at 5.93 Å", "energy_meV_per_magnetic_atom": 3.7}]}, "structure": {"cell": {"a": 6.601, "c": 18.607}, "sites": [["Na", "6c", 0, 0, 0.1471], ["Mn", "6c", 0, 0, 0.3405], ["Cl", "18f", 0.0111, 0.3707, 0.9222]], "relaxed_in": "r²SCAN+U (U = 1.7 eV on Mn)", "starting_structure": "a measured one from the Crystallography Open Database"}, "measured": ["The measured magnetic order is antiferromagnetic, by magnetic susceptibility and heat capacity, at low temperature (Devlin and Cava, Solid State Communications, 2022).", "A real order can be non-collinear, or repeat over a longer distance than any of the few arrangements that are calculated."], "ground_state": {"method": "r²SCAN+U", "program": "dft", "energy_above_hull_meV_per_atom": 5}, "notes_on_the_results": {"notes": ["By their coarse meshes of k-points, the list's energies can be several meV off.", "The magnetic order is undecided, since the lowest states are too close to rank with confidence. One of them has a net moment of 5.0 μB per formula unit, and the values are for another. Spins are parallel out to 3.82 Å, and opposed in all of the Mn–Mn pairs at 5.93 Å and in none at 6.60 Å. The spins form alternating (001) layers, 6.2 Å apart.", "This is the lowest state found from eight collinear starts. The list's distances and energies, per Mn, are from rougher runs with fewer k-points, on the structure relaxed from parallel spins. With the full k-points, and relaxed only where that promised a gain, this state lies 0.4 meV per Mn below parallel spins. Relaxing this order promised next to no gain, so its structure is the one to which the parallel start relaxed. In the rougher runs, an opposed order at +1.0 meV per Mn has a gap in r²SCAN+U that is 0.13 eV wider than parallel spins'. The list leaves out further states, from +2.4 up."]}}